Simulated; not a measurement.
{"formula": "C6H12Cl4N2O2Sn", "space_group": "P-1", "property": "effective masses", "method": {"name": "r²SCAN+rVV10 without spin–orbit coupling or phonons, as the bare bands' conductivity masses, averaged over each edge's carriers at 300 K", "program": "The DFT code and BoltzTraP2 26.3.1"}, "notes": ["A carrier's mass is the harmonic mean over directions.", "The distance to the next band is the least at one k-point, among the states within 0.1 eV of the edge.", "A density-of-states mass gives the effective density of states at 300 K, and can lie under the conductivity mass where a band isn't parabolic.", "Values are capped at 50 mₑ. A heavier mass is only rough, and the interpolation's noise can make it far too light.", "Coordinates of k are in the reciprocal axes of the conventional cell.", "The remaining notes are on the crystal's structure and ground state.", "In a crystal of molecules, the gap in r²SCAN+rVV10 was typically 35 to 45% narrower than by G₀W₀ in our tests."], "structure": {"cell": {"a": 7.247, "b": 9.042, "c": 10.298, "alpha": 91.74, "beta": 104.95, "gamma": 97.28}, "sites": [["N", "2i", 0.0429, 0.3521, 0.2512], ["N", "2i", 0.3237, 0.0259, 0.6103], ["H", "2i", 0.0125, 0.2397, 0.2522], ["H", "2i", 0.0596, 0.5901, 0.8024], ["H", "2i", 0.2101, 0.0115, 0.6515], ["H", "2i", 0.2482, 0.8801, 0.0369], ["H", "2i", 0.2772, 0.687, 0.0312], ["H", "2i", 0.3069, 0.2099, 0.3714], ["H", "2i", 0.315, 0.9757, 0.5188], ["H", "2i", 0.3331, 0.6968, 0.5849], ["H", "2i", 0.397, 0.3659, 0.4877], ["H", "2i", 0.3954, 0.5332, 0.6671], ["H", "2i", 0.4052, 0.104, 0.8629], ["H", "2i", 0.4315, 0.2779, 0.7965], ["Sn", "2i", 0.1104, 0.7475, 0.2262], ["C", "2i", 0.2195, 0.4191, 0.3042], ["C", "2i", 0.2969, 0.7878, 0.0963], ["C", "2i", 0.3665, 0.328, 0.3811], ["C", "2i", 0.4445, 0.6503, 0.6575], ["C", "2i", 0.5017, 0.8243, 0.1845], ["C", "2i", 0.4862, 0.1046, 0.6789], ["O", "2i", 0.2706, 0.5568, 0.2977], ["O", "2i", 0.3705, 0.8752, 0.3711], ["Cl", "2i", 0.0109, 0.2879, 0.5792], ["Cl", "2i", 0.0192, 0.0081, 0.8022], ["Cl", "2i", 0.1754, 0.3987, 0.9217], ["Cl", "2i", 0.4678, 0.745, 0.8186]], "relaxed_in": "r²SCAN+rVV10", "starting_structure": "a measured one from the Crystallography Open Database"}, "values": {"electron_mass_mₑ": 3.8, "electron_masses_by_direction_mₑ": {"at 3° from [101]": 2.6, "at 22° from [11−1]": 4.1, "at 17° from [1−10]": 5.7}, "electron_density_of_states_mass_mₑ": 3.1, "effective_density_of_conduction_states_at_300_K_per_cm3": 1.4e+20, "conduction_bottom_at": "Γ", "distance_to_the_next_conduction_band_eV": 0.03, "hole_mass_mₑ": 5.8, "hole_masses_by_direction_mₑ": {"at 2° from a": 2.4, "at 6° from the normal to the ac plane": 10, "at 2° from the normal to the ab plane": "over 50"}, "hole_density_of_states_mass_mₑ": 6.1, "effective_density_of_valence_states_at_300_K_per_cm3": 3.8e+20, "valence_top_at": "zone-boundary point k = (0.5, 0, 0)", "distance_to_the_next_valence_band_eV": 0.01}, "ground_state": {"method": "r²SCAN+rVV10", "program": "dft", "energy_above_hull_meV_per_atom": 160, "magnetic_order": "none"}, "notes_on_the_results": {"notes": ["Holes, whose edge lies at the zone-boundary point k = (0.5, 0, 0): 2.42 mₑ at 2° from a, 10.2 at 6° from the normal to the ac plane and 170 at 2° from the normal to the ab plane, with a harmonic mean of 5.80. Their density-of-states mass, with all bands and valleys, is 6.13 mₑ. At the edge's own wavevector, the next band lies 0.09 eV lower. Among the states within 0.1 eV of the edge, that vertical distance falls to about 0.01 eV."], "on_the_method": {"known_error": "We have no test on crystals of molecules or on bands as narrow as its electrons' and holes', whose masses depend strongly on the functional, and whose real carriers often hop as small polarons."}}, "run_times": {"this_property": ["r²SCAN+rVV10 single point with band energies, 5 runs (54 atoms, 18 k-points): from 26 s (bands at 293 k-points) to 74 s (bands at 320 k-points) on 16 vCPUs, summing to 3.9 min.", "BoltzTraP2, band interpolation and Boltzmann transport (54 atoms, 6 bands, 342 irreducible k-points): 7 s on 4 vCPUs (AMD EPYC).", "Together these used 62 vCPU-minutes."]}}